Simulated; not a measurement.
{"formula": "SrLaCoO4", "space_group": "I4mm", "property": "surface energy and band edges", "of": {"face": "(1 1 2)", "terminations": ["half a plane of Co, with La at 0.71 Å beneath it as cut", "half a plane of Co, with Sr at 0.67 Å beneath it as cut"]}, "method": {"name": "r²SCAN+U (U = 2.3 eV on Co) on a slab, with HSE06 for the band edges that are marked so", "program": "dft", "known_error": "We haven't tested such a face's values against measurement."}, "notes": ["The slab has no spin, so any moment that Co would take up at the face is left out.", "The cut leaves half of one plane on each side, and a face that ends in a whole plane can have very different values.", "The slab's two sides differ, so its energy and stress are their means, and any pair of numbers is in the order of the terminations.", "With a U, the d or f electrons at a face may have several states, and no other was sought.", "The slab is bare and stoichiometric. A learned potential (PET-OMat) chose its cut and starting positions, from which r²SCAN+U relaxed it, with its middle held. A reconstruction may have been missed.", "The remaining notes are on the crystal's structure and ground state.", "In a compound of low-spin Fe, Co or Ni without moments, the gap in r²SCAN+U can be too wide as well as too narrow."], "caution": "Some of these results are doubtful; see the notes after them.", "values": {"mean_surface_energy_J_per_m2": 1.53, "ionisation_energy_eV": null, "electron_affinity_eV": null, "mean_tensile_surface_stress_averaged_over_directions_N_per_m": 0.3, "outer_atoms_move_out_from_slab_middle_A": [{"Co": -0.45}, {"Co": -0.45}]}, "structure": {"cell": {"a": 3.801, "c": 12.308}, "sites": [["Sr", "2a", 0, 0, 0], ["La", "2a", 0, 0, 0.2797], ["Co", "2a", 0, 0, 0.6352], ["O", "2a", 0, 0, 0.4755], ["O", "2a", 0, 0, 0.7988], ["O", "4b", 0, 0.5, 0.1455]], "relaxed_in": "r²SCAN+U (U = 2.3 eV on Co)", "starting_structure": "a calculated one from the Materials Project", "slab": {"atoms": 112, "thickness_A": 19.7, "surface_cell": {"a": 6.72, "b": 10.75, "gamma": 90.0}}}, "ground_state": {"method": "r²SCAN+U", "program": "dft", "energy_above_hull_meV_per_atom": 6, "magnetic_order": "none"}, "notes_on_the_results": {"notes": ["Once relaxed, the slab seems to have an electric field inside, which tilts its levels from one face to the other. So its levels are unreliable, and aren't given as values.", "The slab has a gap of at most 0.2 eV, because its faces have states of their own or charge passes between them. Moments or a larger reconstruction could widen the gap and lower the energy.", "The cut breaks 11.1 La–O (2.52 to 2.70 Å), 11.1 Sr–O (2.61 to 2.70 Å) and 8.3 Co–O (1.90 to 2.01 Å) bonds per nm², for the two new faces together.", "The remaining notes are on the crystal's structure and ground state.", "The crystal lies 6 meV per atom above another structure of this formula, one from our own calculations in space group C2/m."]}, "run_times": {"this_property": ["The learned potential PET-OMat, first guess at the structure, which DFT may not use (7 atoms): 12 s on 4 vCPUs (AMD EPYC).", "The learned potential PET-OMat, screening and relaxations of candidate slabs, 5 runs (at most 128 atoms): from 45 s (1 face) to 5.8 min (13 faces) on 16 vCPUs (AMD EPYC), summing to 11 min.", "r²SCAN+U single point, 16 runs: from 14 s (7 atoms, 144 k-points) to 4.3 min (7 atoms, 2,673 k-points) on 4 vCPUs (Intel Xeon), summing to 22 min.", "r²SCAN+U single point, 22 runs: from 23 s (42 atoms, 18 k-points, cell with vacuum) to 12 min (112 atoms, 54 k-points, cell with vacuum) on 16 vCPUs, summing to 64 min.", "r²SCAN+U relaxation in a fixed cell, 8 runs (cell with vacuum): from 22 s (42 atoms, 9 k-points, 5 steps) to 9.0 min (112 atoms, 12 k-points, 8 steps) on 16 vCPUs, summing to 30 min.", "r²SCAN+U single point with band energies, 3 runs (cell with vacuum): from 56 s (42 atoms, 12 k-points, bands at 29 k-points) to 27 min (112 atoms, 54 k-points, bands at 17 k-points) on 16 vCPUs, summing to 33 min.", "r²SCAN+U single point with band energies, 2 runs (7 atoms, bands at 1 k-point): 8 s (72 k-points) and 9 s (147 k-points) on 4 vCPUs (Intel Xeon).", "HSE06 single point with band energies (7 atoms, 147 k-points, bands at 4 k-points): 15 s on 16 vCPUs (Intel Xeon).", "HSE06 single point, 3 runs (cell with vacuum): from 67 s (28 atoms, 6 k-points) to 6.8 min (70 atoms, 6 k-points) on 16 vCPUs (Intel Xeon), summing to 14 min.", "Together these used 42 vCPU-hours.", "These runs were for 8 cuts of its faces together."]}}